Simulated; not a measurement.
{"material": "I4/mcm Ir₃Si(101) on Pm-3m Sc₃InN(111)", "family": "joints between two conductors", "design": {"substrate": "Sc3InN", "film": "Ir3Si", "fit": 1}, "method": "One abrupt interface between two stoichiometric slabs in vacuum, at 0 K, with the film strained to the substrate. Indices are on the axes of each space group's standard setting. Each crystal was relaxed beforehand in r²SCAN+rVV10 in VASP. The learned potential PET-MAD ranked its faces and endings, and with D3 chose the arrangement, and but for magnetic metals and some other magnets set the film's thinning and inner displacements and each slab's far face, which DFT holds as they are. r²SCAN+rVV10 in our DFT code (PAW, 480 eV, dipole correction) relaxed up to 6 Å on each side of the interface, and the same atoms of each slab alone, for up to three pairs of endings. The values are those of the pair with the highest work of separation less the cost of its two cuts, which is the potential's less what the bare slabs gain in DFT.", "check_against_measurements": {"summary": "The works were compared with published values for 30 pairs. The 6 pairs of solid elements, whose values rest on estimated surface energies, were 0.27 J/m² off (root mean square), but the 24 of a metal on a carbide, nitride or boride, mostly measured as liquid drops and then raised by 28% (the median by which the solid metals' calculated surface energies exceed their liquids' measured surface tensions), were 1.3 J/m² too high on average, and their differences hardly beat predicting none (1.15 against 1.26 J/m²). The work functions of 41 faces, nearly all of elements, were 0.31 eV off, and 0.11 eV too low on average. Works between other compounds, and the distance, are unchecked. About a fifth of the library was added after this comparison: most of its magnets, ordered alloys and semimetals, every crystal of over 24 atoms, and those with Pr, Nd or a noble gas.", "properties": {"work of separation": {"bar": "missed, with an error in a change of 1.18 J/m², against a bar of 0.45 and 1.44 for predicting no change", "least_change_taken_as_resolved": "1.45 J/m²"}, "contact potential": {"bar": "missed, with an error in a change of 0.41 eV, against a bar of 0.30 and 0.82 for predicting no change", "least_change_taken_as_resolved": "0.45 eV"}}}, "warnings": ["Nothing tests how far the two crystals would react in time, or whether this interface could be grown. Other faces, endings or oxygen contents can give very different values."], "substrate": {"formula": "Sc3InN", "space_group": "Pm-3m", "lattice_lengths_A": [4.453, 4.453, 4.453], "face": "(111)", "cells_in_the_ending": 1, "outer_planes_before_relaxing": "Sc₃In, N at 1.3 Å, Sc₃In at 2.6 Å", "on_the_relaxed_bare_face": "each element's outermost atom lies at a depth of 0.0 Å for Sc, 0.0 Å for In and 1.4 Å for N", "bare_work_function_eV": 4.03}, "film": {"formula": "Ir3Si", "space_group": "I4/mcm", "lattice_lengths_A": [5.228, 5.228, 7.962], "face": "(101)", "cells_in_the_ending": 1, "outer_planes_before_relaxing": "Ir₂Si, Ir at 0.6 Å, Ir₂Si at 2.4 Å, Ir at 2.8 Å", "on_the_relaxed_bare_face": "each element's outermost atom lies at a depth of 0.0 Å for Ir and 0.0 Å for Si", "note": "The lattice lengths are the unstrained crystal's, and the bare levels the strained film's.", "bare_work_function_eV": 5.12}, "fit": "4 cells of Ir₃Si(101) on 3 of Sc₃InN(111), with [1-1-1] along [1-21], in 103.0 Å² and 171 atoms; the film is strained by +4.3% and −0.8% in the plane and −1.2% along its normal", "values": {"work_of_separation_J_per_m2": 4.84, "shortest_distance_across_A": 2.49, "contact_potential_eV": 1.09}, "standard_errors": {}, "definitions": {"work_of_separation_J_per_m2": "The energy to part the interface into two relaxed slabs, with the film still strained.", "shortest_distance_across_A": "The shortest distance between an atom of the substrate and one of the film.", "contact_potential_eV": "The film's work function less the substrate's, on the bare faces that join."}, "search": ["the learned potential PET-MAD, with D3's dispersion, relaxed 32 placings of 2 pairs of endings, and has a work of separation of 5.04 J/m² for this one", "Sc₃InN ends, before relaxing and in one cell of its face, in Sc₃In, N at 1.3 Å, Sc₃In at 2.6 Å", "Ir₃Si ends, before relaxing and in one cell of its face, in Ir₂Si, Ir at 0.6 Å, Ir₂Si at 2.4 Å, Ir at 2.8 Å"], "other_endings": ["in the same DFT with Sc₃InN ending in N, Sc₃In at 1.3 Å, N at 2.6 Å, which ranks 0.99 J/m² behind: contact potential +0.60 eV and work of separation 3.85 J/m², with a bare work function of 4.52 eV for Sc₃InN and Si–N nearest across (its joined cell's furthest atom, of N, moved 1.05 Å)"], "bonding": "shortest distance across 2.49 Å (Ir–Sc, the film's atom first); contacts within 1.17 times their covalent radii and 0.7 Å of both atoms' shortest: Ir–Sc 21.4 per nm² at 2.49–3.19 Å, Ir–In 6.8 per nm² at 2.65–3.12 Å, Si–Sc 8.7 per nm² at 2.86–3.04 Å", "structure": {"cell_A": [[0.0, 10.908, 0.0], [-9.446, -5.454, 0.0], [0.0, 0.0, 38.4]], "symbols": "N Sc Sc Sc In N Sc Sc Sc In N Sc Sc Sc In N Sc Sc Sc In N Sc Sc Sc In N Sc Sc Sc In N Sc Sc Sc In N Sc Sc Sc In N Sc Sc Sc In N Sc Sc Sc In N Sc Sc Sc In N Sc Sc Sc In N Sc Sc Sc In N Sc Sc Sc In N Sc Sc Sc In Ir Ir Si Ir Ir Ir Si Ir Ir Ir Si Ir Ir Ir Si Ir Ir Ir Si Ir Ir Ir Si Ir Ir Ir Si Ir Ir Ir Si Ir Ir Ir Si Ir Ir Ir Si Ir Ir Ir Si Ir Ir Ir Si Ir Ir Ir Si Ir Ir Ir Si Ir Ir Ir Si Ir Ir Ir Si Ir Ir Ir Si Ir Ir Ir Si Ir Ir Ir Si Ir Ir Ir Si Ir Ir Ir Si Ir Ir Ir Si Ir Ir Ir Si Ir Ir Ir Si Ir", "substrate_atoms": 75, "positions_from_the_learned_potential_A": [[-6.3, -0.0, 7.05], [-1.54, 0.89, 7.86], [-3.15, 3.67, 7.85], [-4.75, 0.89, 7.85], [-6.3, 3.63, 8.06], [-3.15, 1.81, 9.26], [-4.72, 2.72, 10.49], [-3.15, -0.0, 10.49], [-7.87, 2.73, 10.49], [-6.3, -0.0, 10.58], [-6.3, 3.63, 11.82], [-7.87, 4.54, 13.09], [-6.3, 1.82, 13.09], [-4.72, 4.54, 13.09], [-3.15, 1.82, 13.09], [-6.3, 0.0, 14.37], [-1.56, 0.93, 15.66], [-3.14, 3.63, 15.64], [-4.73, 0.93, 15.63], [-6.3, 3.64, 15.68], [-3.15, 1.83, 16.91], [-4.71, 2.69, 18.27], [-3.11, 0.02, 18.2], [-7.89, 2.66, 18.23], [-6.3, 0.03, 18.12], [-0.0, 10.91, 7.05], [-4.69, 6.34, 7.86], [-6.3, -1.79, 7.85], [-7.9, 6.34, 7.85], [-9.45, -1.82, 8.06], [-6.3, 7.26, 9.26], [-7.87, -2.73, 10.49], [-6.3, 5.45, 10.49], [-1.58, 2.73, 10.49], [-9.45, 5.45, 10.58], [-0.0, 3.63, 11.82], [-1.57, 4.54, 13.09], [-9.45, -3.64, 13.09], [-7.87, -0.91, 13.09], [-6.3, 7.27, 13.09], [-0.0, 10.9, 14.36], [-4.74, 6.36, 15.62], [-6.29, -1.81, 15.64], [-7.86, 6.36, 15.62], [-9.44, -1.82, 15.67], [-6.3, -3.64, 16.89], [-7.87, -2.75, 18.23], [-6.32, 5.55, 18.33], [-1.63, 2.75, 18.36], [-9.43, 5.41, 18.02], [-3.15, 5.45, 7.05], [-7.84, 0.89, 7.86], [-0.0, 9.12, 7.85], [-1.6, 6.34, 7.85], [-3.15, 9.08, 8.06], [-0.0, 7.26, 9.26], [-1.57, 8.18, 10.49], [-9.45, -0.0, 10.49], [-4.72, 8.18, 10.49], [-3.15, 5.45, 10.58], [-3.15, 9.09, 11.82], [-4.72, -0.91, 13.09], [-3.15, 7.27, 13.09], [-1.57, 10.0, 13.09], [-9.45, 1.82, 13.09], [-3.15, 5.45, 14.36], [-7.88, 0.91, 15.65], [-0.02, 9.08, 15.63], [-1.58, 6.38, 15.65], [-3.16, -1.82, 15.67], [-0.02, 7.28, 16.92], [-1.54, 8.22, 18.36], [-0.06, 5.5, 18.28], [-4.8, -2.71, 18.28], [-3.13, 5.43, 18.0], [-2.24, 9.33, 31.35], [-2.74, 1.21, 31.19], [-0.16, 2.74, 31.32], [-0.13, 0.27, 31.0], [-8.36, -3.25, 29.32], [-1.06, 9.32, 29.04], [-8.01, 5.29, 29.21], [-1.39, 1.12, 28.8], [-8.44, -1.58, 27.27], [-8.81, -4.37, 26.93], [-1.86, -0.37, 26.96], [-1.52, 2.71, 26.64], [-0.36, 10.15, 25.12], [-2.51, 0.92, 24.84], [-0.05, 2.3, 24.79], [-2.89, 9.07, 24.52], [-0.4, 0.75, 22.91], [-0.93, 8.92, 22.69], [-7.8, 5.0, 22.51], [-3.03, -0.14, 22.44], [-1.68, 1.63, 20.69], [-8.45, -4.64, 20.39], [-1.59, -0.73, 20.6], [-9.11, -1.9, 20.25], [-2.24, 3.88, 31.35], [-2.74, 6.66, 31.19], [-0.16, 8.19, 31.32], [-0.13, 5.72, 31.0], [-8.36, 2.21, 29.32], [-1.06, 3.87, 29.04], [-8.01, -0.16, 29.21], [-1.39, 6.57, 28.8], [-8.44, 3.87, 27.27], [-8.81, 1.09, 26.93], [-1.86, 5.08, 26.96], [-1.52, 8.16, 26.64], [-0.36, 4.7, 25.12], [-2.5, 6.38, 24.83], [-0.07, 7.76, 24.78], [-2.88, 3.62, 24.53], [-0.39, 6.2, 22.91], [-0.9, 3.47, 22.72], [-7.79, -0.54, 22.57], [-2.99, 5.3, 22.44], [-1.62, 7.08, 20.67], [-8.41, 0.78, 20.47], [-1.66, 4.7, 20.56], [-9.04, 3.58, 20.27], [-6.96, 6.6, 31.35], [-7.46, -1.52, 31.19], [-4.88, 0.01, 31.32], [-4.85, -2.46, 31.0], [-3.64, -0.52, 29.32], [-5.78, 6.6, 29.04], [-3.29, 8.02, 29.21], [-6.12, -1.61, 28.8], [-3.72, 1.14, 27.27], [-4.09, -1.64, 26.93], [-6.58, -3.1, 26.96], [-6.25, -0.02, 26.64], [-5.09, 7.42, 25.12], [-7.24, -1.82, 24.82], [-4.78, -0.42, 24.78], [-7.59, 6.33, 24.51], [-5.15, -1.95, 22.89], [-5.59, 6.22, 22.66], [-3.14, 7.66, 22.56], [-7.72, -2.9, 22.4], [-6.36, -1.14, 20.58], [-3.63, -1.94, 20.4], [-6.34, -3.52, 20.55], [-4.34, 0.77, 20.25], [-6.96, 1.15, 31.35], [-7.46, 3.94, 31.19], [-4.88, 5.46, 31.32], [-4.85, 3.0, 31.0], [-3.64, 4.93, 29.32], [-5.78, 1.14, 29.04], [-3.29, 2.56, 29.21], [-6.12, 3.85, 28.8], [-3.72, 6.6, 27.27], [-4.09, 3.81, 26.93], [-6.58, 2.35, 26.96], [-6.25, 5.44, 26.64], [-5.09, 1.97, 25.12], [-7.23, 3.64, 24.84], [-4.79, 5.03, 24.78], [-7.61, 0.89, 24.53], [-5.15, 3.49, 22.92], [-5.67, 0.74, 22.68], [-3.11, 2.23, 22.57], [-7.75, 2.61, 22.44], [-6.35, 4.32, 20.61], [-3.71, 3.49, 20.47], [-6.32, 1.96, 20.61], [-4.35, 6.24, 20.23]], "relaxed_positions_A": [[-6.3, -0.0, 7.05], [-1.54, 0.89, 7.86], [-3.15, 3.67, 7.85], [-4.75, 0.89, 7.85], [-6.3, 3.63, 8.06], [-3.15, 1.81, 9.26], [-4.72, 2.72, 10.49], [-3.15, -0.0, 10.49], [-7.87, 2.73, 10.49], [-6.3, -0.0, 10.58], [-6.3, 3.63, 11.82], [-7.87, 4.54, 13.09], [-6.3, 1.82, 13.09], [-4.72, 4.54, 13.09], [-3.15, 1.82, 13.09], [-6.3, 0.0, 14.38], [-1.56, 0.92, 15.68], [-3.14, 3.62, 15.65], [-4.74, 0.91, 15.65], [-6.31, 3.63, 15.67], [-3.16, 1.81, 16.91], [-4.72, 2.68, 18.27], [-3.14, -0.02, 18.21], [-7.9, 2.63, 18.23], [-6.33, 0.01, 18.21], [-0.0, 10.91, 7.05], [-4.69, 6.34, 7.86], [-6.3, -1.79, 7.85], [-7.9, 6.34, 7.85], [-9.45, -1.82, 8.06], [-6.3, 7.26, 9.26], [-7.87, -2.73, 10.49], [-6.3, 5.45, 10.49], [-1.58, 2.73, 10.49], [-9.45, 5.45, 10.58], [0.0, 3.63, 11.82], [-1.57, 4.54, 13.09], [-9.45, -3.64, 13.09], [-7.87, -0.91, 13.09], [-6.3, 7.27, 13.09], [-0.0, 10.9, 14.37], [-4.74, 6.35, 15.63], [-6.3, -1.82, 15.64], [-7.86, 6.35, 15.62], [-9.45, -1.82, 15.67], [-6.31, -3.65, 16.9], [-7.87, -2.78, 18.23], [-6.34, 5.53, 18.34], [-1.65, 2.72, 18.4], [-9.44, 5.4, 18.06], [-3.15, 5.45, 7.05], [-7.84, 0.89, 7.86], [-0.0, 9.12, 7.85], [-1.6, 6.34, 7.85], [-3.15, 9.08, 8.06], [-0.0, 7.26, 9.26], [-1.57, 8.18, 10.49], [-9.45, -0.0, 10.49], [-4.72, 8.18, 10.49], [-3.15, 5.45, 10.58], [-3.15, 9.09, 11.82], [-4.72, -0.91, 13.09], [-3.15, 7.27, 13.09], [-1.57, 10.0, 13.09], [-9.45, 1.82, 13.09], [-3.15, 5.45, 14.36], [-7.88, 0.89, 15.66], [-0.02, 9.07, 15.64], [-1.6, 6.37, 15.67], [-3.16, -1.84, 15.66], [-0.03, 7.27, 16.93], [-1.57, 8.19, 18.39], [-0.07, 5.48, 18.3], [-4.82, -2.73, 18.3], [-3.16, 5.39, 18.05], [-2.22, 9.33, 31.39], [-2.72, 1.21, 31.24], [-0.14, 2.74, 31.36], [-0.11, 0.27, 31.04], [-8.35, -3.25, 29.36], [-1.04, 9.32, 29.08], [-8.0, 5.29, 29.26], [-1.38, 1.12, 28.84], [-8.42, -1.58, 27.31], [-8.8, -4.37, 26.97], [-1.84, -0.37, 27.0], [-1.51, 2.71, 26.68], [-0.35, 10.15, 25.16], [-2.48, 0.95, 24.87], [-0.04, 2.32, 24.83], [-2.87, 9.1, 24.55], [-0.37, 0.8, 22.99], [-0.89, 8.96, 22.7], [-7.78, 5.03, 22.56], [-3.03, -0.09, 22.47], [-1.66, 1.66, 20.76], [-8.46, -4.63, 20.43], [-1.57, -0.7, 20.66], [-9.09, -1.89, 20.25], [-2.22, 3.88, 31.39], [-2.72, 6.66, 31.24], [-0.14, 8.19, 31.36], [-0.11, 5.72, 31.04], [-8.35, 2.21, 29.36], [-1.04, 3.87, 29.08], [-8.0, -0.16, 29.26], [-1.38, 6.57, 28.84], [-8.42, 3.87, 27.31], [-8.8, 1.09, 26.97], [-1.84, 5.08, 27.0], [-1.51, 8.16, 26.68], [-0.35, 4.7, 25.16], [-2.47, 6.4, 24.87], [-0.07, 7.77, 24.82], [-2.87, 3.66, 24.56], [-0.34, 6.24, 22.96], [-0.87, 3.51, 22.72], [-7.75, -0.5, 22.61], [-2.98, 5.35, 22.48], [-1.58, 7.08, 20.71], [-8.36, 0.8, 20.44], [-1.63, 4.71, 20.63], [-9.02, 3.61, 20.25], [-6.94, 6.6, 31.39], [-7.44, -1.52, 31.24], [-4.86, 0.01, 31.36], [-4.83, -2.46, 31.04], [-3.62, -0.52, 29.36], [-5.77, 6.6, 29.08], [-3.27, 8.02, 29.26], [-6.1, -1.61, 28.84], [-3.7, 1.14, 27.31], [-4.07, -1.64, 26.97], [-6.57, -3.1, 27.0], [-6.23, -0.02, 26.68], [-5.07, 7.42, 25.16], [-7.21, -1.79, 24.86], [-4.77, -0.42, 24.83], [-7.57, 6.37, 24.55], [-5.1, -1.93, 22.94], [-5.56, 6.25, 22.68], [-3.08, 7.71, 22.58], [-7.71, -2.85, 22.44], [-6.34, -1.18, 20.64], [-3.62, -1.91, 20.42], [-6.36, -3.55, 20.58], [-4.32, 0.82, 20.24], [-6.94, 1.15, 31.39], [-7.44, 3.93, 31.24], [-4.86, 5.46, 31.36], [-4.83, 2.99, 31.04], [-3.62, 4.93, 29.36], [-5.77, 1.14, 29.08], [-3.27, 2.56, 29.26], [-6.1, 3.84, 28.84], [-3.7, 6.6, 27.31], [-4.07, 3.81, 26.97], [-6.57, 2.35, 27.0], [-6.23, 5.44, 26.68], [-5.07, 1.97, 25.16], [-7.2, 3.67, 24.87], [-4.79, 5.04, 24.82], [-7.59, 0.94, 24.57], [-5.1, 3.51, 22.97], [-5.63, 0.76, 22.7], [-3.08, 2.28, 22.61], [-7.75, 2.65, 22.47], [-6.34, 4.36, 20.67], [-3.7, 3.54, 20.45], [-6.3, 2.0, 20.69], [-4.33, 6.29, 20.26]], "largest_force_eV_per_A": 0.031}, "run_times": ["structure search with the learned potential PET-MAD and D3 (171 atoms): 297 s on 16 vCPUs (AMD EPYC).", "r²SCAN+rVV10 relaxation of a slab in our DFT code, 5 runs (75 to 171 atoms): 64 to 537 s each on 16 vCPUs (AMD EPYC, Intel Xeon).", "r²SCAN+rVV10 single point of a slab in our DFT code, 2 runs (171 atoms): 349 to 355 s each on 60 vCPUs (Intel Xeon).", "r²SCAN+rVV10 single point of a slab in our DFT code, 3 runs (75 to 96 atoms): 80 to 142 s each on 16 vCPUs (AMD EPYC)."]}